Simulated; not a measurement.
{"formula": "CsThS3", "space_group": "C2/m", "property": "refractive index and optical absorption", "method": {"name": "r²SCAN+rVV10 by independent particles, moved to HSE06's gap, without excitons, local fields, phonons or spin–orbit coupling", "program": "dft", "known_error": "In our tests on 54 crystals with direct gaps over 1.2 eV, it missed the refractive index measured below the gap by 3% on average, while Abbe numbers were about a quarter too high, and absorption near the edge was often only half the measured."}, "notes": ["The onsets share the error of HSE06's gap. In our tests on 150 semiconductors to which it gave 1 to 4 eV, HSE06 missed the measured gap by 0.3 eV on average, and was up to about 1 eV too narrow in ionic ones.", "Coordinates of k are in the reciprocal axes of the conventional cell.", "The remaining notes are on the crystal's structure and ground state.", "The gap in r²SCAN+rVV10 is typically 20 to 30% too narrow, by our tests."], "values": {"refractive_index_at_long_wavelengths": 2.17, "electronic_permittivity": 4.72, "refractive_index_at_589_nm": 2.27, "refractive_index_at_589_nm_by_polarisation": {"at 58° from c": 2.24, "at 24° from a": 2.27, "along b": 2.29}, "birefringence_at_long_wavelengths": 0.037, "birefringence_at_589_nm": 0.052, "abbe_number": null, "onset_of_direct_absorption_at_1_per_μm_eV": 3.32, "onset_above_band_gap_eV": 0.64, "onset_of_direct_absorption_at_10_per_μm_eV": 4.11, "direct_absorption_at_589_nm_per_μm": 0, "efficiency_of_an_ideal_solar_cell_0.5_μm_thick_by_direct_absorption_percent": 2.0}, "structure": {"cell": {"a": 17.866, "b": 4.232, "c": 9.993, "beta": 124.15}, "sites": [["Cs", "4i", 0.0961, 0, 0.4354], ["Th", "4i", 0.3269, 0, 0.9271], ["S", "4i", 0.15, 0, 0.8595], ["S", "4i", 0.2294, 0, 0.2847], ["S", "4i", 0.4789, 0, 0.8796]], "relaxed_in": "r²SCAN+rVV10", "starting_structure": "a calculated one from the Alexandria database"}, "ground_state": {"method": "r²SCAN+rVV10", "program": "dft", "energy_above_hull_meV_per_atom": 68, "magnetic_order": "none"}, "notes_on_the_results": {"notes": ["Every transition is moved up by 0.83 eV, which makes the least direct gap 2.74 eV, as in HSE06. The band gap in HSE06 is 2.68 eV, and without phonons nothing is absorbed between the two.", "The transition across r²SCAN+rVV10's least direct gap, at the zone-boundary point k = (1, 0, −0.5), is forbidden or nearly so: its Kane energy 2|p|²/m is under 0.01 eV. The first transition at that point whose mean Kane energy is 1 eV or more lies 1.81 eV higher.", "Direct absorption that is under 1 per μm, but can still matter in a thick piece, begins at the least direct gap of 2.74 eV.", "Some polarisation reaches 1 per μm at 3.23 eV, and at 3.44 eV all of them do, a spread of 0.21 eV. The first polarisation lies at 16° from a and the last at 24° from c, 84° apart.", "Up to 10 eV, the mean ε₂, smoothed by 0.1 eV, has peaks of 6.2 at 5.5 eV and 7.7 at 7.8 eV.", "The mean index rises by 0.0778 from 656 to 486 nm, for an Abbe number of 16.3, which doesn't count, since the crystal absorbs at or near those wavelengths.", "Sunlight (AM1.5G) offers 4.2 mA/cm² above the band gap of 2.68 eV, of which a film 500 nm thick on a mirror, with no reflection at its front, absorbs 0.9 by direct transitions. With only the radiative loss of a perfect absorber with that gap, a film's efficiency would be 2.0%."]}, "run_times": {"this_property": ["HSE06 single point with band energies (10 atoms, 54 k-points, bands at 4 k-points): 27 s on 16 vCPUs (Intel Xeon).", "r²SCAN+rVV10 single point with independent-particle optics (10 atoms, 60 k-points, 15-point k-mesh for the optics, 118 bands, k·p interpolation between the k-points): 55 s on 4 vCPUs (Intel Xeon).", "r²SCAN+rVV10 single point with independent-particle optics (10 atoms, 60 k-points, 1 k-point for the optics, 44 empty bands): 39 s on 4 vCPUs (Intel Xeon).", "Together these used 13 vCPU-minutes."]}}